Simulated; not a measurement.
{"formula": "TiZn2", "space_group": "P6_3/mmc", "property": "surface energy and work function", "of": {"face": "(1 0 -1 1)", "termination": "half a plane of Zn, with 2 Zn at 0.30 Å beneath it as cut"}, "method": {"name": "r²SCAN on a slab", "program": "dft", "known_error": "In our r²SCAN tests on four faces of Fe and Ni, work functions were 0.25 to 1.0 eV too low, and Fe's mean surface energy matched measurement; other magnets' are untested."}, "notes": ["Those differ slightly, which adds to the error of any difference between the runs, and can by itself fail a check.", "The slab was started in the crystal's magnetic order, and no other was tried at the face.", "The surface stress is rough: in our test on one face of a metal, it went from 0.8 to 1.9 N/m with the mesh and the thickness.", "The moments are sizes, for each element's outermost atoms, however deep those lie. Each is within a sphere whose radius is about 0.4 of its atom's shortest bond, so a change in that bond at the face changes the value by that alone.", "The cut leaves half of one plane on each side, and a face that ends in a whole plane can have very different values.", "The cut breaks 41.1 Ti–Zn (2.92 to 2.95 Å), 15.2 Zn–Zn (2.44 to 2.52 Å) and 6.5 Ti–Ti (3.09 Å) bonds per nm², for the two new faces together.", "The slab is bare and stoichiometric. A learned potential (PET-OMat) chose its cut and starting positions, from which r²SCAN relaxed it. A reconstruction may have been missed, and no other thickness was tried.", "The remaining notes are on the crystal's structure and ground state.", "r²SCAN can give a metal moments that are too large, or that the real one lacks, and can choose the wrong order."], "structure": {"cell": {"a": 5.022, "c": 8.108}, "sites": [["Ti", "4f", "1/3", "2/3", 0.0654], ["Zn", "2a", 0, 0, 0], ["Zn", "6h", 0.8287, 0.6574, 0.25]], "relaxed_in": "r²SCAN", "starting_structure": "a measured one from the Crystallography Open Database", "slab": {"atoms": 72, "thickness_A": 11.5, "surface_cell": {"a": 9.54, "b": 10.04, "gamma": 105.3}}}, "values": {"surface_energy_J_per_m2": 1.81, "work_function_eV": 4.26, "tensile_surface_stress_averaged_over_directions_N_per_m": 1.7, "outer_atoms_move_out_from_slab_middle_A": {"Zn": -0.2}, "moment_within_spheres_of_topmost_atoms_μB": {"Ti": 1.17}, "their_moment_within_spheres_in_the_crystal_μB": {"Ti": 1.09}}, "ground_state": {"method": "r²SCAN", "program": "dft", "energy_above_hull_meV_per_atom": 0, "magnetic_order": "ferromagnetic"}, "notes_on_the_results": {"notes": ["Another cut of this face gives 1.83 J/m², as the mean of its two sides.", "Another cut of this face gives 1.82 J/m², as the mean of its two sides."]}, "run_times": {"this_property": ["The learned potential PET-OMat, first guess at the structure, which DFT may not use (12 atoms): 10 s on 4 vCPUs (Intel Xeon).", "The learned potential PET-OMat, screening and relaxations of candidate slabs, 4 runs (at most 96 atoms): from 47 s (1 face) to 3.3 min (12 faces) on 16 vCPUs, summing to 6.4 min.", "r²SCAN relaxation in a fixed cell, 6 runs (spin-polarised, cell with vacuum): from 55 s (24 atoms, 64 k-points, 5 steps) to 7.0 min (72 atoms, 16 k-points, 4 steps) on 16 vCPUs (AMD EPYC), summing to 21 min.", "r²SCAN single point, 8 runs (spin-polarised): from 18 s (12 atoms, 968 k-points) to 6.1 min (72 atoms, 36 k-points, cell with vacuum) on 16 vCPUs (AMD EPYC), summing to 18 min.", "r²SCAN single point (72 atoms, 36 k-points, spin-polarised, cell with vacuum): 7.3 min on 32 vCPUs (AMD EPYC).", "r²SCAN single point (36 atoms, 66 k-points, spin-polarised, cell with vacuum): 13 min on 16 vCPUs (AMD EPYC).", "Together these used 19 vCPU-hours.", "These runs were for 6 cuts of its faces together."]}}